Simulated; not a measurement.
{"formula": "BiSc2TaO8", "space_group": "Cmmm", "property": "dielectric response", "method": {"name": "r²SCAN perturbation theory, at 0 K", "program": "dft", "known_error": "In our tests of r²SCAN on salts of Pb or Bi, without spin–orbit coupling, the static permittivity was typically 17% from the measured one and up to 68% (12 crystals), and no electronic permittivity under 10 was compared with a measurement."}, "notes": ["The indices and the reflectance, at normal incidence, hold well below the gap and above the vibrations, and the polarisability is by Clausius and Mossotti's relation. A single permittivity is a mean over directions, and the single index and the reflectance follow from the mean electronic permittivity. The principal indices are listed lowest first, and the birefringence is their spread.", "Tensors have x along a and y in the plane of a and b, and a Born tensor is that of the atom at its site's listed position, with a row for each direction of the field. An element's sites are numbered in the structure's order.", "The listed frequencies are harmonic, at Γ and transverse, with each degenerate set given once. Stability away from Γ wasn't calculated."], "caution": "Some of these results are doubtful; see the notes after them.", "structure": {"cell": {"a": 6.67, "b": 6.898, "c": 6.452}, "sites": [["Bi", "2a", 0, 0, 0], ["Sc", "4l", 0, 0.5, 0.2584], ["Ta", "2d", 0, 0, 0.5], ["O", "4g", 0.3051, 0, 0], ["O", "4h", 0.2951, 0, 0.5], ["O", "8n", 0, 0.1911, 0.2641]], "relaxed_in": "r²SCAN", "starting_structure": "a calculated one from the Alexandria database"}, "values": {"static_permittivity": 28.7, "electronic_permittivity": 5.31, "ionic_permittivity": 23.3, "refractive_index": 2.31, "principal_refractive_indices": [2.065, 2.405, 2.428], "birefringence": 0.363, "reflectance_below_the_gap": 0.156, "electronic_polarisability_Å3_per_formula_unit": 20.9, "static_permittivity_tensor": [[28.4, 0, 0], [0, 24.9, 0], [0, 0, 32.6]], "electronic_permittivity_tensor": [[5.78, 0, 0], [0, 4.26, 0], [0, 0, 5.89]], "born_charges_e": [{"site": "Bi", "mean": 4.97, "tensor": [[4.65, 0, 0], [0, 3.74, 0], [0, 0, 6.5]]}, {"site": "Sc", "mean": 4.44, "tensor": [[4.52, 0, 0], [0, 4.48, 0], [0, 0, 4.32]]}, {"site": "Ta", "mean": 7.21, "tensor": [[7.97, 0, 0], [0, 4.85, 0], [0, 0, 8.82]]}, {"site": "O1", "mean": -2.35, "tensor": [[-3.24, 0, 0], [0, -1.23, 0], [0, 0, -2.57]]}, {"site": "O2", "mean": -2.95, "tensor": [[-4.98, 0, 0], [0, -1.34, 0], [0, 0, -2.52]]}, {"site": "O3", "mean": -2.62, "tensor": [[-1.31, 0, 0], [0, -3.1, 0.32], [0, 0.57, -3.44]]}], "infrared_active_frequencies_cm-1": [46, 126, 150, 214, 227, 240, 255, 282, 323, 335, 414, 446, 460, 484, 523, 584, 615], "permittivity_that_each_adds": [1.82, 2.95, 0.57, 2.48, 5.43, 0.12, 0.68, 0.95, 5.79, 0.01, 0.09, 0.0, 0.86, 1.27, 0.0, 0.27, 0.05], "other_optical_frequencies_cm-1": [118, 176, 229, 263, 268, 277, 361, 384, 413, 417, 443, 508, 555, 605, 643, 796], "highest_polar_longitudinal_frequency_cm-1": 747}, "ground_state": {"method": "r²SCAN", "program": "dft", "energy_above_hull_meV_per_atom": 59, "magnetic_order": "none"}, "notes_on_the_results": {"notes": ["The k-mesh may be coarse for the vibrations. It wasn't refined further, since a small error in their forces would change the static permittivity by under 4%.", "The least direct gap is only 0.91 eV in r²SCAN, whose gaps are usually too narrow, and spin–orbit coupling is left out, so the electronic permittivity and the figures that follow from it may be far off.", "Of the 23.3 that the ions add to the mean permittivity, 5.79 comes from the vibration at 323 cm⁻¹ (kinetic energy 65% O and 32% Sc), 5.43 from that at 227 cm⁻¹ (77% O and 18% Sc) and 2.95 from that at 126 cm⁻¹ (46% Sc, 22% O, 16% Bi and 15% Ta). The lowest vibration that adds 0.1 or more is at 46 cm⁻¹ (51% Ta and 48% Bi), and adds 1.82. The polar vibrations' mean frequency, weighted by what each adds and taken over inverse squares, is 133 cm⁻¹.", "The lowest optical vibration's kinetic energy is 51% Ta and 48% Bi, and the highest one's 99% O.", "The structure's symmetry forbids piezoelectricity.", "The remaining notes are on the crystal's structure and ground state.", "At its size, the gap in r²SCAN is typically 20 to 40% too narrow, by our tests, and can be under half the real one."]}, "run_times": {"this_property": ["r²SCAN DFPT Γ-point phonons, permittivity and Born charges with their ground state (12 atoms, 150 k-points, further k-points of its own for the field's response): 61 s on 16 vCPUs (Intel Xeon)."]}}